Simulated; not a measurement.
{"formula": "CoNbO4", "space_group": "C2/m", "property": "point defect", "of": {"defect": "Eu on Nb's site"}, "method": {"name": "r²SCAN supercell at one k-point, searched from several starting structures in PBEsol, corrected for its size, and set against HSE06's band edges", "program": "VASP 6.6.1, with our DFT code for the band edges and the permittivity, and pydefect 0.10.1 for the correction", "known_error": "Levels of a 4f shell weren't checked against measurement, but in r²SCAN Eu's lay 1.1 and 2.9 eV nearer the valence band, in two crystals, than an empirical model of spectra puts them; formation energies were 0.5 eV off for Schottky and Frenkel pairs, nearly all in halides, and a like calculation of neutral oxygen vacancies was 0.8 eV off."}, "notes": ["Charges from +2 to −4 were calculated, in a supercell of 96 atoms whose images lie 10.0 Å apart. There, at one mean-value k-point, away from Γ, VASP relaxed 31 defect structures with PBEsol, and then, with r²SCAN, the best at each charge that the defect held. A relaxation stops, often at its first step in the second functional, once it is predicted to gain under 4 meV more in the first or 8 meV in the second, and that gain is counted. One that runs out of steps may have up to 50 meV left. The size correction (after Kumagai and Oba) uses a static permittivity of 8.9 to 18.2 by axis.", "The remaining notes are on the crystal's structure and ground state.", "The gap in r²SCAN is typically 20 to 30% too narrow, by our tests."], "caution": "Some of these results are doubtful; see the notes after them.", "structure": {"cell": {"a": 12.076, "b": 3.794, "c": 6.447, "beta": 107.84}, "sites": [["Co", "4i", 0.2047, 0, 0.3278], ["Nb", "4i", 0.1048, 0, 0.7371], ["O", "4i", 0.0571, 0, 0.3623], ["O", "4i", 0.1438, 0, 0.0272], ["O", "4i", 0.2635, 0, 0.6384], ["O", "4i", 0.3582, 0, 0.3021]], "relaxed_in": "r²SCAN", "starting_structure": "a measured one from the Crystallography Open Database"}, "values": {"stable_charges": null, "transition_levels": null}, "ground_state": {"method": "r²SCAN", "program": "our DFT code", "energy_above_hull_meV_per_atom": 38, "magnetic_order": "none"}, "notes_on_the_results": {"notes": ["The band edges are HSE06's, by our DFT code, 3.4 eV apart. Aligned by the mean electrostatic potential, HSE06's valence-band top lies 1.46 eV below r²SCAN's, and its conduction-band bottom 0.80 eV above r²SCAN's, whose gap is 1.11 eV with the supercell's settings. Unless it is said below, a deep level stays put while those edges move, so its depth changes by that edge's shift.", "The defect's levels aren't settled, since at a charge of +2 and +1 a run didn't finish or didn't settle.", "The study goes on without counting those runs of the defect, so none of the numbers below is settled. That leaves no calculated state at a charge of +2 and +1, though one there may be stable. It may lie far lower, so any formation energy below may be far too high, and any charge beyond those that were calculated is a guess. As the Fermi level rises through the gap, the defect's charge goes from 0 to −1, then −2. (0/−1) lies 2.05 eV above the valence-band top and 1.32 eV below the conduction-band bottom. (−1/−2) lies 2.30 eV above the valence-band top and 1.07 eV below the conduction-band bottom.", "At a charge of −2, with six unpaired electrons and 92% of the atoms' spin on one Eu, it has 5 O at 1.98 to 2.41 Å, where Nb had 5 O at 1.78 to 2.20 Å. At a charge of −1, with five unpaired electrons and 83% of the atoms' spin on one Eu, it has 6 O at 2.03 to 2.45 Å, where Nb had 6 O at 1.78 to 2.31 Å. At a charge of 0, with four unpaired electrons and 72% of the atoms' spin on one Eu, it has 6 O at 2.07 to 2.40 Å, where Nb had 6 O at 1.78 to 2.31 Å.", "Formation energy, not settled: 3.03 eV with the Fermi level in mid-gap (3.03 eV at the valence-band top and 0.64 eV at the conduction-band bottom), with chemical potentials, counted from the elements at 0 K, of −7.66 eV for Eu and −8.15 eV for Nb, in equilibrium with solid Co₂O₃ (structure by analogy), solid Nb₂O₅ from the Materials Project, solid Co₃O₄ from the Materials Project and solid EuNbO₄ from the Materials Project. By these energies the crystal can't form from O₂ at 1000 K and 1 bar (−1.10 eV for O), so, of the growths that its competing phases allow, the one that needs the least of that gas is taken, whether or not it is the best. These energies put the crystal 38 meV per atom above its competing phases of other formulas, so it is taken as level with them, which narrows the chemical potentials' range or fixes them.", "At a charge of −1 the defect can capture a hole from the valence-band top, which frees 2.05 eV. Its luminescence isn't settled, since its levels aren't, so these numbers are only for information. The atoms then move, by 1.0 amu^½ Å in mass-weighted distance, and give 0.22 eV to phonons, so the emission peaks at 1.83 eV. Of that relaxation, 0.08 eV is the correction for the cell's size, mostly for the ions' polarisation beyond it. The motion and its forces are only those within the cell. By the forces that set off that motion, the phonons' mean energy is 54 meV, and so the Huang–Rhys factor is 4.1. That makes the band 0.26 eV wide at half its height in the cold, and 0.29 eV at 300 K. The two states' parabolas cross 3.8 eV up, which is the classical barrier to capture without light. Any error in HSE06's gap passes into these energies.", "At a charge of −2 at least one starting structure didn't settle, or rearranged the whole cell, and is left out. Where Eu has a partly filled d or f shell, its levels are less sure, since r²SCAN misplaces such a shell. Spin–orbit coupling is left out, though it is strong in the f shell of Eu.", "Each charge's spin was set by Hund's rule. Only the nearest neighbours are listed, so longer bonds may be left out. The host's Co may turn high-spin beside a defect, which wasn't sought, so lower states may have been missed.", "The remaining notes are on the crystal's structure and ground state.", "Learned potentials relaxed some other structures of this formula and put them higher, and DFT didn't calculate them, so one may still be lower."]}, "run_times": {"this_property": ["Our DFT code, r²SCAN single point (12 atoms, 72 k-points): 6 s on 4 vCPUs (AMD EPYC).", "Our DFT code, HSE06 single point with band energies (12 atoms, 135 k-points, bands at 4 k-points): 2.2 min on 16 vCPUs (AMD EPYC).", "Our DFT code, r²SCAN single point with band energies (12 atoms, 128 k-points, bands at 4 k-points): 12 s on 4 vCPUs (AMD EPYC).", "Our DFT code, r²SCAN DFPT Γ-point phonons, permittivity and Born charges with their ground state (12 atoms, 160 k-points, further k-points of its own for the field's response): 1.7 min on 16 vCPUs (AMD EPYC).", "pydefect, finite-size charge corrections, 30 runs: 2 to 4 s each on 4 vCPUs (AMD EPYC), summing to 76 s.", "Its runs, timed or not, include those on the perfect crystal, and any on an element, but not those behind its hull of competing phases."]}}